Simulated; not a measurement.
{"formula": "Ca3(AsO4)2", "space_group": "R-3m", "property": "dielectric response", "method": {"name": "r²SCAN perturbation theory, at 0 K", "program": "dft", "known_error": "In our tests against measurements, in r²SCAN, electronic permittivities of main-group and closed-shell compounds were typically 4% too high (65 crystals)."}, "notes": ["The indices and the reflectance, at normal incidence, hold well below the gap and above the vibrations, and the polarisability is by Clausius and Mossotti's relation. A single permittivity is a mean over directions, and the single index and the reflectance follow from the mean electronic permittivity. The principal indices are listed lowest first, and the birefringence is their spread.", "Tensors have x along a and y in the plane of a and b, and a Born tensor is that of the atom at its site's listed position, with a row for each direction of the field. An element's sites are numbered in the structure's order.", "The listed frequencies are harmonic, at Γ and transverse, with each degenerate set given once, and a negative one is imaginary. Stability away from Γ wasn't calculated.", "The remaining notes are on the crystal's structure and ground state.", "The gap in r²SCAN is typically 20 to 30% too narrow, by our tests."], "caution": "Some of these results are doubtful; see the notes after them.", "values": {"static_permittivity": null, "electronic_permittivity": 3.23, "ionic_permittivity": null, "refractive_index": 1.8, "principal_refractive_indices": [1.791, 1.791, 1.813], "birefringence": 0.022, "reflectance_below_the_gap": 0.081, "electronic_polarisability_Å3_per_formula_unit": 16.6, "static_permittivity_tensor": null, "electronic_permittivity_tensor": [[3.21, 0, 0], [0, 3.21, 0], [0, 0, 3.29]], "born_charges_e": [{"site": "Ca1", "mean": 2.53, "tensor": [[2.58, 0, 0], [0, 2.58, 0], [0, 0, 2.43]]}, {"site": "Ca2", "mean": 2.7, "tensor": [[2.48, 0, 0], [0, 2.48, 0], [0, 0, 3.13]]}, {"site": "As", "mean": 3.38, "tensor": [[3.32, 0, 0], [0, 3.32, 0], [0, 0, 3.49]]}, {"site": "O1", "mean": -1.8, "tensor": [[-1.36, 0, 0], [0, -1.36, 0], [0, 0, -2.68]]}, {"site": "O2", "mean": -1.85, "tensor": [[-2.13, 0.39, 0.26], [0.39, -1.68, -0.15], [0.29, -0.17, -1.72]]}], "infrared_active_frequencies_cm-1": [34, 47, 225, 226, 303, 364, 388, 388, 810, 841, 914], "permittivity_that_each_adds": null, "other_optical_frequencies_cm-1": [-108, 75, 106, 152, 165, 199, 280, 316, 402, 504, 807, 856, 894], "highest_polar_longitudinal_frequency_cm-1": 979}, "structure": {"cell": {"a": 5.479, "c": 18.813}, "sites": [["Ca", "3a", 0, 0, 0], ["Ca", "6c", 0, 0, 0.1986], ["As", "6c", 0, 0, 0.4044], ["O", "6c", 0, 0, 0.3158], ["O", "18h", 0.1649, 0.8351, 0.1003]], "relaxed_in": "r²SCAN", "starting_structure": "a guess, made by putting other elements into another crystal's structure, and relaxing or resizing it with learned potentials"}, "ground_state": {"method": "r²SCAN", "program": "dft", "energy_above_hull_meV_per_atom": 24, "magnetic_order": "none"}, "notes_on_the_results": {"notes": ["The static permittivity is too unsure to count as a result. A vibration at Γ is imaginary, at 108i cm⁻¹, so in r²SCAN the crystal would distort, unless zero-point motion or heat holds it. The ions' response holds only at a minimum. Moving the atoms along the vibration at 108i cm⁻¹ would lower the space group to R-3. As calculated, the static permittivity would be 182 in the plane of a and b and 8.95 along c, with a mean of 124.", "The lowest optical vibration's kinetic energy is 100% O, and the highest one's 90% O.", "By site, the lowest vibration's kinetic energy is 100% O2.", "The structure's symmetry forbids piezoelectricity.", "The remaining notes are on the crystal's structure and ground state.", "The crystal lies 24 meV per atom above another structure of this formula, one from the Materials Project in space group R3."]}, "run_times": {"this_property": ["r²SCAN DFPT Γ-point phonons, permittivity and Born charges with their ground state (13 atoms, 108 k-points, further k-points of its own for the field's response): 28 s on 16 vCPUs (Intel Xeon)."]}}